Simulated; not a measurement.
{"formula": "Sr4CaAu2O8", "space_group": "I4/mmm", "property": "Bader charges", "method": {"name": "r²SCAN, with Bader's analysis of the density", "program": "our DFT code", "known_error": "In our tests on over 100 crystals, our DFT code's and VASP's mean charges of an element differed by 0.01 e in the median, and by about 0.3 e at most, in perchlorates, where our DFT code's match a calculation with all the electrons."}, "notes": ["A Bader charge is not an oxidation state: in a salt it's usually smaller, and in an alloy it also counts how the atoms share the space.", "Our own script averages the atoms' charges, and gives any maximum of the density on a bond between two like atoms of a non-metal or metalloid to those atoms.", "The values leave out spin–orbit coupling.", "The remaining notes are on the crystal's structure and ground state.", "In our tests on compounds of Rh, Ir, Pd, Pt or Au with oxygen or a halogen, the gap in r²SCAN was typically 30 to 50% narrower than HSE06's, which may itself be too wide."], "structure": {"cell": {"a": 8.222, "c": 6.491}, "sites": [["Sr", "8h", 0.2765, 0.2765, 0], ["Ca", "2a", 0, 0, 0], ["Au", "4d", 0, 0.5, 0.25], ["O", "16n", 0, 0.2533, 0.2351]], "relaxed_in": "r²SCAN", "starting_structure": "a calculated one, made by putting other elements into a structure from the Materials Project or the Crystallography Open Database and relaxing it with the learned potential PET-OMat"}, "values": {"mean_charges_e": {"Sr": 1.58, "Ca": 1.63, "Au": 0.94, "O": -1.23}, "mean_basin_volumes_Å3": {"Sr": 15.8, "Ca": 12.4, "Au": 16.7, "O": 13.8}}, "ground_state": {"method": "r²SCAN", "program": "our DFT code", "energy_above_hull_meV_per_atom": 42, "magnetic_order": "none"}, "run_times": {"this_property": ["Our DFT code, r²SCAN single point with Bader charges (15 atoms, 192 k-points): 16 s on 4 vCPUs (AMD EPYC)."]}}